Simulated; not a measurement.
{"formula": "CaNb2O6", "space_group": "Pbcn", "property": "core-level shift in X-ray photoemission", "of": {"line": "O 1s", "reference": "IrO₂, in space group 136"}, "method": {"name": "r²SCAN without spin–orbit coupling, with a core electron taken out of one atom in a supercell of 144 atoms, and the valence electrons relaxed (ΔSCF). Our own script subtracts the reference crystal's result", "program": "VASP 6.6.1, with our DFT code and pydefect 0.10.1 for a charged supercell's images", "known_error": "In our tests on 16 lines of oxides with a gap, 11 shifts were 0.4 to 1.5 eV above the measured ones, by 1.1 on average, and the others, which were Ti's and those of the narrow-gap Bi₂O₂Se, were up to 0.8 below them."}, "notes": ["The hole leaves the supercell charged. The screening part includes a correction of +0.37 eV for its periodic images, with the electrons' permittivity of 4.2 to 4.7 that our DFT code gives in r²SCAN.", "Counted from the valence band's top, as the known error's measurements of such crystals are too, a shift tells as much of that top as of the atom's charge. Counted from the Fermi level, as most spectra are, the line would lie higher by up to that top's real distance from the conduction band. The top is r²SCAN's, whose error differs between kinds of state, so a small shift between two crystals with unlike tops may be the functional's.", "The sites of O are numbered as the structure lists them, and a value without a site is the mean over its atoms.", "A positive shift is a higher binding energy than the reference's. The initial-state part is from the level's depth in the ground state, and the screening part is positive where the hole is screened less well than in the reference. Satellites, vibrations and surfaces are left out.", "The level's depth is from the crystal's own cell, and the screening part from two runs of the supercell with the same settings, with the hole and without. There the hole's atom is a species of its own, and the others may have softer PAW files.", "The reference was calculated at its measured structure.", "The remaining notes are on the crystal's structure and ground state.", "In a wide-gap oxide of Ti, V, Nb, Ta, Mo or W, the gap in r²SCAN is typically 0 to 15% below the measured edge of absorption, by our tests."], "values": {"binding_energy_from_the_valence_band_top_eV": 527.59, "binding_energy_shift_eV": -2.41, "initial_state_part_eV": -3.78, "screening_part_eV": 1.37, "binding_energy_from_the_valence_band_top_by_site_eV": {"O1": 527.51, "O2": 527.58, "O3": 527.68}, "binding_energy_shift_by_site_eV": {"O1": -2.49, "O2": -2.42, "O3": -2.32}, "initial_state_part_by_site_eV": {"O1": -3.84, "O2": -3.82, "O3": -3.69}, "screening_part_by_site_eV": {"O1": 1.34, "O2": 1.4, "O3": 1.36}, "counted_from": "the valence band's top", "reference_counted_from": "the Fermi level"}, "structure": {"cell": {"a": 15.001, "b": 5.784, "c": 5.218}, "sites": [["Ca", "4c", 0, 0.2221, 0.25], ["Nb", "8d", 0.1651, 0.3138, 0.7009], ["O", "8d", 0.0884, 0.0986, 0.5954], ["O", "8d", 0.0997, 0.4304, 0.9916], ["O", "8d", 0.243, 0.3599, 0.3766]], "relaxed_in": "r²SCAN", "starting_structure": "a measured one from the Crystallography Open Database"}, "ground_state": {"method": "r²SCAN", "program": "our DFT code", "energy_above_hull_meV_per_atom": 0, "magnetic_order": "none"}, "run_times": {"this_property": ["Our DFT code, r²SCAN DFPT permittivity and Born charges with their ground state (36 atoms, 24 k-points, 96-point k-mesh for the field's response in a reduced basis): 5.3 min on 16 vCPUs (AMD EPYC).", "pydefect, image-charge correction: 1 s on 4 vCPUs (AMD EPYC).", "Its runs, timed or not, include those on its reference."]}}